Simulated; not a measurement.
{"material": "amorphous Ta₅₁La₃₄Nb₁₅ oxide", "family": "optical oxide films and glasses", "design": {"base": "Ta", "second": "La", "second_percent": 34, "third": "Nb", "third_percent": 15, "fourth": null, "fourth_percent": 0}, "nominal_atomic_percent": {"La": 10.76, "Nb": 4.75, "O": 68.35, "Ta": 16.14}, "method": "The learned potential PET-MAD-S 1.6 cooled 6 melts of about 101 atoms (starting temperature 3900 to 4500 K) at 86 to 99 K/ps, with its pressure corrected to DFT's, to 45% of their starting temperature, and then to 300 K in a few ps. r²SCAN+rVV10 then relaxed each glass's atoms and volume at 0 K. Springs kept the hot anions from pairing. So fast a quench leaves more disorder than a real glass has, and the composition may really crystallise or unmix. VASP then calculated the cells in r²SCAN+rVV10 at one k-point, without spin. A cell counts as relaxed if no force is over 0.15 eV/Å. A learned potential proposes how the ions follow a strain or a field, and directions in which it slides are pinned. That can leave one cell's modulus a fifth too high. The moduli are Voigt's averages, an upper bound. Neighbours are counted within 1.32 times the cation's usual distance to its three nearest anions, and their means are over the cations. The mean bond length averages each kind of bond's median. The formation energy is from the elements' crystals and molecules, whose runs had their own cutoff and k-meshes, with no correction. The electrons' responses are plain r²SCAN's. The spectrum is of independent electrons on a finer mesh, with the empty bands raised by HSE06's shift. Tauc's line is fitted where α is 30,000 to 200,000 per cm, and no gap is given where it ends well below the cells' lowest transitions. The index is at 633 nm, from ε∞ in a finite field, with that spectrum's dispersion.", "check_against_measurements": {"summary": "Against measurements on dense films and bulk glasses of oxides and oxynitrides, this method's mean error, and its root-mean-square error in a change, were: density 1% low and 5% (45 cases); Young's modulus 18% low and 21% (29 cases); index 1% high and 3% (34 cases); dielectric constant κ 3% low and 37% (76 cases); Tauc gap 13% low and 23% (31 cases, and 1 with no value). Over amorphous materials of all sorts, they were 1% high and 2% for 50 bond lengths, and 1% high and 13% for 53 coordination numbers. No formation energy or thermal conductivity was compared.", "properties": {"density": {"bar": "met", "least_change_taken_as_resolved": "12%"}, "Young's modulus": {"bar": "missed, with an error in a change of 21% (23% among films), against a bar of 11% and 64% for predicting no change", "least_change_taken_as_resolved": "26%"}, "refractive index": {"bar": "missed, with an error in a change of 4.1% among films, against a bar of 3.5% and 19% for predicting no change", "least_change_taken_as_resolved": "7%"}, "dielectric constant κ": {"bar": "missed, with an error in a change of 37% (45% among films), against a bar of 15% and 90% for predicting no change", "least_change_taken_as_resolved": "57%"}, "Tauc gap": {"bar": "missed, with an error in a change of 23%, against a bar of 9% and 39% for predicting no change", "least_change_taken_as_resolved": "26%"}, "mean bond length": {"bar": "missed, with an error in a change of 2.7% among films, against a bar of 2% and 22% for predicting no change", "least_change_taken_as_resolved": "4%"}, "mean coordination number": {"bar": "missed, with an error in a change of 13% (15% among films), against a bar of 10% and 69% for predicting no change", "least_change_taken_as_resolved": "17%"}}}, "known_limit": "In the comparison with measurements, five of nine films with much La or Zr had a calculated κ of 1.6 to 1.8 times the measured one, though two of LaLuO₃ had a third too little. So a rise in κ that comes from adding either may not be real.", "density_g_per_cm3": {"mean": 6.916, "standard_error": 0.105, "cells": 6}, "youngs_modulus_gpa": {"mean": 85.159, "standard_error": 6.887, "cells": 4}, "refractive_index": {"mean": 2.101, "standard_error": 0.021, "cells": 4}, "static_dielectric_constant": {"mean": 21.36, "standard_error": 1.419, "cells": 4}, "tauc_gap_ev": {"mean": 4.589, "standard_error": 0.101, "cells": 4}, "mean_coordination": {"mean": 6.339, "standard_error": 0.063, "cells": 6}, "mean_bond_length_angstrom": {"mean": 2.191, "standard_error": 0.006, "cells": 6}, "formation_energy_ev_per_atom": {"mean": -3.285, "standard_error": 0.007, "cells": 6}, "reuss_lower_bound_on_youngs_modulus_gpa": 74.327, "neighbours": {"La": {"O": {"number": 7.662, "median_distance_angstrom": 2.508}}, "Nb": {"O": {"number": 5.793, "median_distance_angstrom": 1.987}}, "O": {"La": {"number": 1.2, "median_distance_angstrom": 2.508}, "Nb": {"number": 0.405, "median_distance_angstrom": 1.987}, "Ta": {"number": 1.328, "median_distance_angstrom": 1.967}}, "Ta": {"O": {"number": 5.622, "median_distance_angstrom": 1.967}}}, "spectrum": {"note": "Near and below the gap it includes the defect states that so fast a quench leaves.", "photon_energy_ev": [3.6, 4.1, 4.6, 5.1, 5.6, 6.1, 6.6, 7.1, 7.6], "epsilon_2": [0.0, 0.002, 0.049, 0.458, 1.599, 3.201, 4.801, 5.474, 5.246]}, "notes_on_the_results": {"remarks": ["Cell 2 gave no elastic constants. They came out unstable, which this method's noise can cause.", "Cell 3 gave no elastic constants. They came out unstable, which this method's noise can cause.", "HSE06's highest filled and lowest empty levels at Γ, which may be a defect's, lie 4.62, 4.46, 4.13, 4.52 eV apart in the cells. It puts the six levels on each side of the gap 1.07 eV further apart, on average, than r²SCAN does.", "Tauc's line is fitted to the cells' mean r²SCAN spectrum of independent electrons, raised by that much, where α is 30,000 to 200,000 cm⁻¹. α first reaches 10,000 cm⁻¹ at 4.75 eV and 100,000 cm⁻¹ at 5.40 eV.", "The cells' own indices are 2.051, 2.100, 2.155, 2.097, and those cells' mean density is 6.968 g/cm³."]}, "run_times": ["melt and quench on the learned potential PET-MAD-S 1.6 (with VASP's single points, to correct its pressure), 6 runs (101 to 102 atoms): 9,608 to 10,499 s each on 4 vCPUs (AMD EPYC).", "r²SCAN+rVV10 relaxation in VASP, 6 runs (101 to 102 atoms): 846 to 4,076 s each on 16 vCPUs (AMD EPYC, Intel Xeon).", "r²SCAN response to a field in VASP, 4 runs (101 atoms): 2,169 to 4,315 s each on 16 vCPUs (AMD EPYC, Intel Xeon).", "r²SCAN+rVV10 force constants in VASP, 4 runs (101 atoms): 965 to 2,422 s each on 16 vCPUs (AMD EPYC, Intel Xeon).", "r²SCAN+rVV10 elastic constants in VASP, 4 runs (101 to 102 atoms): 1,321 to 1,976 s each on 16 vCPUs (AMD EPYC, Intel Xeon).", "HSE06 levels in VASP, 4 runs (101 atoms): 409 to 633 s each on 16 vCPUs (AMD EPYC, Intel Xeon).", "r²SCAN optical spectrum in VASP, 4 runs (101 atoms): 718 to 1,069 s each on 16 vCPUs (AMD EPYC, Intel Xeon).", "r²SCAN response to a field in VASP (again, by damped steps, as the Born charges had missed their sum rule) (101 atoms): 3,969 s on 16 vCPUs (Intel Xeon).", "r²SCAN+rVV10 elastic constants in VASP, with no result, 2 runs: 2,164 to 3,605 s each on 16 vCPUs (AMD EPYC, Intel Xeon)."]}